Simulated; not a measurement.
{"material": "amorphous In₆₄Ga₂₁Sn₁₅ oxide", "family": "amorphous oxide semiconductors", "design": {"base": "In", "second": "Ga", "second_percent": 21, "third": "Sn", "third_percent": 15, "fourth": null, "fourth_percent": 0}, "nominal_atomic_percent": {"Ga": 8.16, "In": 24.85, "O": 61.17, "Sn": 5.83}, "method": "The learned potential PET-MAD-S 1.6 cooled 6 melts of about 100 atoms (starting temperature 3200 to 3700 K) at 71 to 220 K/ps, with its pressure corrected to DFT's, to 45% of their starting temperature, and then to 300 K in a few ps. r²SCAN+rVV10 then relaxed each glass's atoms and volume at 0 K. Springs kept the hot anions from pairing. So fast a quench leaves more disorder than a real glass has, and the composition may really crystallise or unmix. VASP then calculated the cells in r²SCAN+rVV10 at one k-point, without spin. A cell counts as relaxed if no force is over 0.15 eV/Å. A learned potential proposes how the ions follow a strain or a field, and directions in which it slides are pinned. That can leave one cell's modulus a fifth too high. The moduli are Voigt's averages, an upper bound. Neighbours are counted within 1.32 times the cation's usual distance to its three nearest anions, and their means are over the cations. The mean bond length averages each kind of bond's median. The formation energy is from the elements' crystals and molecules, whose runs had their own cutoff and k-meshes, with no correction. The electrons' responses are plain r²SCAN's. ε∞ is from our DFT code, by perturbation theory on a 3×3×3 mesh, with the cells as VASP had relaxed them. The ions' part of κ is VASP's, with Born charges from a finite field at one k-point. The spectrum is VASP's, of independent electrons on a 3×3×3 mesh, with the empty bands raised by HSE06's shift. Tauc's line is fitted where α is 30,000 to 200,000 per cm, and no gap is given where it ends well below the cells' lowest transitions. The index is at 633 nm, from our DFT code's ε∞, with that spectrum's dispersion.", "check_against_measurements": {"summary": "Against measurements on dense films and bulk glasses of oxides and oxynitrides, this method's mean error, and its root-mean-square error in a change, were: density 1% low and 5% (45 cases); Young's modulus 18% low and 21% (29 cases); index 1% high and 3% (34 cases); dielectric constant κ 3% low and 37% (76 cases); Tauc gap 13% low and 23% (31 cases, and 1 with no value). Over amorphous materials of all sorts, they were 1% high and 2% for 50 bond lengths, and 1% high and 13% for 53 coordination numbers. No formation energy or thermal conductivity was compared. Those cases had ε∞ from VASP's finite field at one k-point, so the index and κ with our DFT code's ε∞ haven't been compared with measurements.", "properties": {"density": {"bar": "met", "least_change_taken_as_resolved": "12%"}, "Young's modulus": {"bar": "missed, with an error in a change of 21% (23% among films), against a bar of 11% and 64% for predicting no change", "least_change_taken_as_resolved": "26%"}, "refractive index": {"bar": "missed, with an error in a change of 4.1% among films, against a bar of 3.5% and 19% for predicting no change", "least_change_taken_as_resolved": "7%"}, "dielectric constant κ": {"bar": "missed, with an error in a change of 37% (45% among films), against a bar of 15% and 90% for predicting no change", "least_change_taken_as_resolved": "57%"}, "mean bond length": {"bar": "missed, with an error in a change of 2.7% among films, against a bar of 2% and 22% for predicting no change", "least_change_taken_as_resolved": "4%"}, "mean coordination number": {"bar": "missed, with an error in a change of 13% (15% among films), against a bar of 10% and 69% for predicting no change", "least_change_taken_as_resolved": "17%"}}}, "density_g_per_cm3": {"mean": 6.509, "standard_error": 0.024, "cells": 6}, "youngs_modulus_gpa": {"mean": 110.549, "standard_error": 3.108, "cells": 6}, "refractive_index": {"mean": 2.128, "standard_error": 0.003, "cells": 4}, "static_dielectric_constant": {"mean": 14.537, "standard_error": 0.306, "cells": 4}, "mean_coordination": {"mean": 5.442, "standard_error": 0.04, "cells": 6}, "mean_bond_length_angstrom": {"mean": 2.097, "standard_error": 0.003, "cells": 6}, "formation_energy_ev_per_atom": {"mean": -1.823, "standard_error": 0.006, "cells": 6}, "reuss_lower_bound_on_youngs_modulus_gpa": 99.61, "neighbours": {"Ga": {"O": {"number": 4.51, "median_distance_angstrom": 1.894}}, "In": {"O": {"number": 5.671, "median_distance_angstrom": 2.158}}, "O": {"Ga": {"number": 0.602, "median_distance_angstrom": 1.894}, "In": {"number": 2.302, "median_distance_angstrom": 2.158}, "Sn": {"number": 0.55, "median_distance_angstrom": 2.063}}, "Sn": {"O": {"number": 5.771, "median_distance_angstrom": 2.063}}}, "notes_on_the_results": {"remarks": ["1 of the 6 melts showed Bragg peaks at first, and ended amorphous only when cooled again, faster.", "HSE06's highest filled and lowest empty levels at Γ, which may be a defect's, lie 2.30, 2.43, 2.39, 2.35 eV apart in the cells. It puts the six levels on each side of the gap 1.09 eV further apart, on average, than r²SCAN does.", "No Tauc gap is given, since the fitted line ends below the cells' lowest transitions.", "The cells' own indices are 2.122, 2.123, 2.132, 2.136, and those cells' mean density is 6.515 g/cm³."]}, "run_times": ["r²SCAN response to a field in our DFT code, 4 runs (98 to 103 atoms): 29 s each on one H100."]}